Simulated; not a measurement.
{"formula": "MnSn2S4", "space_group": "Imma", "property": "magnetic ground state among collinear orders", "method": {"name": "r²SCAN", "program": "dft", "known_error": "On metals of V to Ni other than oxides and halides in our tests, it told rightly whether a magnet has a net moment or is an antiferromagnet in 82 of 96, made strong magnets' net moments 14% too large on average, and gave moments to 13 of 22 that have no magnetic order. Its competing phases and elements may have used any of our builds. Put on one zero, their energies agreed within 0.13 meV per atom in nine of ten, but about one magnetic run in fifty ended in another state."}, "notes": ["The moments are spins alone, and a site's is that within a sphere whose radius is about 0.4 of its atom's shortest bond.", "A label such as S1 counts that element's sites, in the structure's order.", "The values with spin–orbit coupling rest on a further run, with no atom moved and the spins started along c. All the others leave it out.", "The polarisation is averaged over about 0.1 eV.", "Moments that are too large can reverse the polarisation's sign, as they do in iron.", "In our tests r²SCAN made most magnetic metals' net moments too large, a few by over half. A weak moment can be several times too large, and even a large one may not be real.", "Without a U, r²SCAN can turn an insulating sulfide or selenide with moments into a metal, as r²SCAN did GaV₄S₈ in our tests, though most such metals had no gap in HSE06 either."], "caution": "Some of these results are doubtful; see the notes after them.", "values": {"magnetic_order": "ferromagnetic", "kind_of_order_is_decided_in_this_method": true, "net_moment_μB_per_formula_unit": 4.28, "magnetisation_T": 0.32, "site_moments_μB": {"Mn": 4.11, "S1": -0.04}, "spin_polarisation_at_fermi_level_percent": 29, "with_spin_orbit": {"sizes_of_spin_moments_μB": {"Mn": 4.1}, "net_spin_moment_μB_per_formula_unit": 4.18}, "without_it_on_the_same_k_points": {"sizes_of_spin_moments_μB": {"Mn": 4.1}, "net_spin_moment_μB_per_formula_unit": 4.17}, "list_of_orders": [{"order": "parallel spins", "energy_meV_per_magnetic_atom": 0}, {"order": "spins opposed in half of the Mn–Mn pairs at 3.72 Å and none at 6.52 Å", "energy_meV_per_magnetic_atom": 19.1}, {"order": "spins opposed in half of the Mn–Mn pairs at 3.72 Å and half at 6.52 Å", "energy_meV_per_magnetic_atom": 49}, {"order": "spins opposed in all of the Mn–Mn pairs at 3.72 Å and none at 6.52 Å", "energy_meV_per_magnetic_atom": 52}]}, "structure": {"cell": {"a": 7.44, "b": 8.644, "c": 9.772}, "sites": [["Mn", "4c", 0.25, 0.25, 0.25], ["Sn", "4a", 0, 0, 0], ["Sn", "4e", 0, 0.25, 0.6846], ["S", "8h", 0, 0.0585, 0.2609], ["S", "8i", 0.2274, 0.25, -0.0144]], "relaxed_in": "r²SCAN", "starting_structure": "a calculated one from the Alexandria database"}, "ground_state": {"method": "r²SCAN", "program": "dft", "energy_above_hull_meV_per_atom": 112}, "notes_on_the_results": {"notes": ["By their coarse meshes of k-points, the list's energies can be several meV off.", "This is the lowest state found from eight collinear starts. The list's distances and energies, per Mn, are from rougher runs with fewer k-points, on the structure relaxed from parallel spins. With the two compared states relaxed and with the full k-points, the best other state lies 12.8 meV per Mn higher. The best other state turns over less often than the simplest orders do, as with two layers up and two down, or unevenly, as with one spin in four. Against parallel spins, the lowest of the simplest lies at +46 meV per Mn with the full k-points. The list leaves out further states, from +53 up."]}}